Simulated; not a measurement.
{"formula": "MnPtAu2", "space_group": "P4/mmm", "property": "Bader charges", "method": {"name": "r²SCAN, with Bader's analysis of the density", "program": "our DFT code", "known_error": "In our tests on over 100 crystals, our DFT code's and VASP's mean charges of an element differed by 0.01 e in the median, and by about 0.3 e at most, in perchlorates, where our DFT code's match a calculation with all the electrons."}, "notes": ["A Bader charge is not an oxidation state: in a salt it's usually smaller, and in an alloy it also counts how the atoms share the space.", "Our own script averages the atoms' charges, and gives any maximum of the density on a bond between two like atoms of a non-metal or metalloid to those atoms.", "Electrons between the atoms, as in an electride, count as an atom's unless the density has a maximum there.", "The values leave out spin–orbit coupling.", "The remaining notes are on the crystal's structure and ground state.", "r²SCAN can give a metal moments that are too large, or that the real one lacks, and can choose the wrong order."], "caution": "The crystal's structure or ground state is in some doubt; see the notes after the results.", "values": {"mean_charges_e": {"Mn": 1.1, "Pt": -0.48, "Au": -0.31}, "mean_basin_volumes_Å3": {"Mn": 10.6, "Pt": 18.5, "Au": 17.9}}, "structure": {"cell": {"a": 4.001, "c": 4.051}, "sites": [["Mn", "1a", 0, 0, 0], ["Pt", "1c", 0.5, 0.5, 0], ["Au", "2e", 0, 0.5, 0.5]], "relaxed_in": "r²SCAN", "starting_structure": "a calculated one from the Alexandria database"}, "ground_state": {"method": "r²SCAN", "program": "our DFT code", "energy_above_hull_meV_per_atom": 42, "magnetic_order": "antiferromagnetic"}, "notes_on_the_results": {"notes": ["The remaining notes are on the crystal's structure and ground state.", "In its magnetic order, a distortion strains the crystal by up to 0.4%, which is averaged out in the structure that is given."]}, "run_times": {"this_property": ["Our DFT code, r²SCAN single point with Bader charges (8 atoms, 648 k-points, spin-polarised): 22 s on 16 vCPUs (Intel Xeon)."]}}